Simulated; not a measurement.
{"formula": "Sr2RhAg2", "space_group": "C2/m", "property": "electric field gradients and quadrupole couplings", "method": {"name": "r²SCAN", "program": "dft", "known_error": "In our tests on 74 crystals, 83 quadrupole couplings of various elements lay typically 10% from the measured ones, and within 25% four times in five, though small ones can be far off."}, "notes": ["The gradients are for atoms at rest. Vzz is the tensor's principal value of largest size. A coupling is the size of eQVzz/h, for the isotope's tabulated quadrupole moment Q (Stone, IAEA, INDC(NDS)-0833, 2021). A site's number counts its element's sites in the structure's order."], "caution": "Some of these results are doubtful; see the notes after them.", "values": {"sites": {"Sr1": {"Vzz_1e21_V_per_m2": 4.95, "asymmetry": 0.83, "Vzz_axis": "at 85° to its shortest bond (to Rh)", "isotope": "87Sr", "quadrupole_coupling_size_MHz": 36.5, "highest_NQR_line_MHz": 5.72}, "Sr2": {"Vzz_1e21_V_per_m2": 2.94, "asymmetry": 0.34, "Vzz_axis": "at 77° to its shortest bond (to Rh)", "isotope": "87Sr", "quadrupole_coupling_size_MHz": 21.7, "highest_NQR_line_MHz": 3.58}, "Rh": {"Vzz_1e21_V_per_m2": 3.9, "asymmetry": 0.83}, "Ag1": {"Vzz_1e21_V_per_m2": 7.37, "asymmetry": 0.01}, "Ag2": {"Vzz_1e21_V_per_m2": -6.36, "asymmetry": 0.8}}}, "structure": {"cell": {"a": 11.202, "b": 4.334, "c": 11.739, "beta": 112.54}, "sites": [["Sr", "4i", 0.0052, 0, 0.1609], ["Sr", "4i", 0.194, 0, 0.6284], ["Rh", "4i", 0.3108, 0, 0.1898], ["Ag", "4i", 0.307, 0, 0.9502], ["Ag", "4i", 0.4725, 0, 0.6069]], "relaxed_in": "r²SCAN", "starting_structure": "a calculated one from the Alexandria database"}, "ground_state": {"method": "r²SCAN", "program": "dft", "energy_above_hull_meV_per_atom": 81, "magnetic_order": "none"}, "notes_on_the_results": {"notes": ["At Rh, Ag1 and Ag2, a coarser mesh of k-points may change the gradient by up to a quarter, or by 0.04 × 10²¹ V/m² where it is small.", "Where the asymmetry is near 1, Vzz's sign and axis say little."]}, "run_times": {"this_property": ["r²SCAN single point with electric field gradients, 2 runs (10 atoms): 37 s (800 k-points) and 70 s (1,600 k-points) on 16 vCPUs (Intel Xeon)."]}}